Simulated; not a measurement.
{"formula": "Mo2Rh5Ir", "space_group": "Amm2", "property": "Bader charges", "method": {"name": "r²SCAN, with Bader's analysis of the density", "program": "our DFT code", "known_error": "In our tests on over 100 crystals, our DFT code's and VASP's mean charges of an element differed by 0.01 e in the median, and by about 0.3 e at most, in perchlorates, where our DFT code's match a calculation with all the electrons."}, "notes": ["A Bader charge is not an oxidation state: in a salt it's usually smaller, and in an alloy it also counts how the atoms share the space.", "Our own script averages the atoms' charges, and gives any maximum of the density on a bond between two like atoms of a non-metal or metalloid to those atoms.", "Electrons between the atoms, as in an electride, count as an atom's unless the density has a maximum there.", "The values leave out spin–orbit coupling."], "values": {"mean_charges_e": {"Mo": 1.06, "Rh": -0.31, "Ir": -0.59}, "mean_basin_volumes_Å3": {"Mo": 12.4, "Rh": 14.3, "Ir": 16.2}}, "structure": {"cell": {"a": 4.346, "b": 5.46, "c": 9.482}, "sites": [["Mo", "2a", 0, 0, 0], ["Mo", "2b", 0.5, 0, 0.3351], ["Rh", "2a", 0, 0, 0.4996], ["Rh", "4d", 0, 0.2498, 0.2498], ["Rh", "4e", 0.5, 0.2497, 0.0845], ["Ir", "2b", 0.5, 0, 0.8334]], "relaxed_in": "r²SCAN", "starting_structure": "a calculated one from the Open Quantum Materials Database"}, "ground_state": {"method": "r²SCAN", "program": "our DFT code", "energy_above_hull_meV_per_atom": 0, "magnetic_order": "none"}, "run_times": {"this_property": ["Our DFT code, r²SCAN single point with Bader charges (8 atoms, 864 k-points): 47 s on 4 vCPUs (AMD EPYC)."]}}